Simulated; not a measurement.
{"formula": "Ti4AuC2Bi", "space_group": "P-6m2", "property": "Mössbauer parameters", "of": {"nucleus": "197Au"}, "method": {"name": "r²SCAN", "program": "dft", "known_error": "Those of linear gold(I) were 11 to 38% too small, and those of square-planar gold(III) up to 1.9 mm/s off, most of all where the measured one is near zero."}, "notes": ["Spin–orbit coupling is left out, which can move the gradients at and beside Au and Bi. In our tests it moved some heavy elements' by next to nothing, and Bi's in Bi₂Se₃ by over half.", "The line was fitted to shifts from −1.47 to +2.45 mm/s, so one outside that range may be further off."], "values": {"sites": {"Au": {"isomer_shift_mm_per_s": null, "quadrupole_splitting_mm_per_s": -3.78, "Vzz_1e21_V_per_m2": -35.6, "asymmetry": 0, "Vzz_axis": "along c"}}}, "structure": {"cell": {"a": 3.179, "c": 13.57}, "sites": [["Ti", "2g", 0, 0, 0.3251], ["Ti", "2h", "1/3", "2/3", 0.1615], ["Au", "1a", 0, 0, 0], ["C", "2i", "2/3", "1/3", 0.2445], ["Bi", "1d", "1/3", "2/3", 0.5]], "relaxed_in": "r²SCAN", "starting_structure": "a calculated one from the Open Quantum Materials Database"}, "ground_state": {"method": "r²SCAN", "program": "dft", "energy_above_hull_meV_per_atom": 77, "magnetic_order": "none"}, "notes_on_the_results": {"notes": ["The parameters are for atoms at rest. Velocities are for the γ ray of 77.3 keV. The splitting has the sign of eQVzz, for the ground level's tabulated quadrupole moment Q of +547 mb (Stone, IAEA, INDC(NDS)-0833, 2021).", "At Au the isomer shift comes out as +4.89 mm/s.", "By Löwdin's projections in the DFT code, Au's d orbitals hold 9.63 electrons, and dxy + dx²−y² − (dxz + dyz)/2 − dz² is +0.06, with z along the axis of Vzz. These counts move charge from anions to cations, so they compare only between sites with like neighbours, and to about 0.03 electron. A positive imbalance makes Vzz more positive, but uneven p orbitals, which aren't counted, often outweigh it.", "The isomer shift is against a source in Pt, from the density at the nucleus by a straight line that is fitted to the measured shifts of 12 sites. It misses those by nearly a fifth of their range, so the shift isn't given as a value."]}, "run_times": {"this_property": ["r²SCAN single point with electric field gradients (8 atoms, 4,056 k-points): 71 s on 4 vCPUs (Intel Xeon).", "r²SCAN single point with electric field gradients on a coarser k-mesh as a check (8 atoms, 2,000 k-points): 61 s on 4 vCPUs (Intel Xeon).", "r²SCAN single point (8 atoms, 1,024 k-points): 16 s on 4 vCPUs (AMD EPYC).", "Together these used 9.9 vCPU-minutes."]}}